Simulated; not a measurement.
{"formula": "Ta2V3Ga", "space_group": "R-3m", "property": "relaxed structure and formation energy", "method": {"name": "r²SCAN", "program": "dft", "known_error": "On alloys and other crystals with few anions or none in our tests, it missed measured formation enthalpies by 0.05 eV per atom and volumes by 1.5% on average. Its competing phases and elements may have used any of our builds. Put on one zero, their energies agreed within 0.13 meV per atom in nine of ten, but about one magnetic run in fifty ended in another state."}, "notes": ["A learned potential took the relaxation's first steps, and DFT finished it. No distortion of lower symmetry was looked for, except any that an order of spins or orbitals brings, so the crystal may be unstable against one.", "The values with spin–orbit coupling rest on a further run, with no atom moved. All the others leave it out.", "The hull is built from a list of measured and predicted phases of these elements, in the same method. Most of those were relaxed by a learned potential and then loosely by DFT, which in a few left the potential's cell as it was.", "In our tests the cohesive energies of 22 transition metals missed by 0.4 eV per atom on average, and a compound carries its elements' errors in proportion.", "The states at the Fermi level are averaged over about 0.1 eV.", "The formation energy is relative to bcc Ta, bcc V and α-Ga.", "Our list of phases has no other structure of this formula, so none was compared."], "structure": {"cell": {"a": 4.903, "c": 12.896}, "sites": [["Ta", "6c", 0, 0, 0.3748], ["V", "9d", 0.5, 0, 0.5], ["Ga", "3a", 0, 0, 0]], "relaxed_in": "r²SCAN", "before_relaxation": {"source": "a calculated one from the Alexandria database", "space_group": "R-3m", "cell": {"a": 4.926, "c": 12.973}, "sites": [["Ta", "6c", 0, 0, 0.3747], ["V", "9d", 0.5, 0, 0.5], ["Ga", "3a", 0, 0, 0]]}}, "values": {"formation_energy_eV_per_atom": -0.189, "energy_above_hull_meV_per_atom": 41, "cohesive_energy_eV_per_atom": 5.65, "band_gap_eV": 0.0, "states_at_fermi_level_per_eV_per_atom": 0.99, "unenhanced_sommerfeld_coefficient_mJ_per_K2_per_mol_of_atoms": 2.33, "density_g_per_cm3": 10.84, "volume_Å3_per_atom": 14.92, "magnetic_order": "none", "formation_energy_with_spin_orbit_eV_per_atom": -0.193, "band_gap_with_spin_orbit_eV": 0.0, "states_at_fermi_level_with_spin_orbit_per_eV_per_atom": 1.01, "dimensions_of_bonding": 3, "is_polar": false, "nearest_neighbours_Å": {"V–V": 2.45, "V–Ga": 2.57, "Ta–Ga": 2.88}, "neighbours": {"Ta": "3 Ga at 2.88 Å, 9 V (6 at 2.94 and 3 at 3.03 Å) and 4 Ta (3 at 3.03 and 1 at 3.23 Å)", "V": "4 V at 2.45 Å, 2 Ga at 2.57 Å and 6 Ta (4 at 2.94 and 2 at 3.03 Å) [icosahedron]", "Ga": "6 V at 2.57 Å and 6 Ta at 2.88 Å [icosahedron]"}, "lowest_mixture_of_other_formulas": [{"formula": "TaV2", "space_group": "P6_3/mmc", "share_of_atoms": 0.5, "formation_energy_eV_per_atom": -0.136, "structure_is_by_analogy": true}, {"formula": "Ta3Ga2", "space_group": "P4/mbm", "share_of_atoms": 0.278, "formation_energy_eV_per_atom": -0.364, "structure_is_from": "the Materials Project"}, {"formula": "V3Ga", "space_group": "Fm-3m", "share_of_atoms": 0.222, "formation_energy_eV_per_atom": -0.278, "structure_is_from": "our own calculations"}], "energy_above_that_mixture_meV_per_atom": 41}, "notes_on_the_results": {"notes": ["The TaV₂ in the mixture lies 15 meV per atom below a measured form, which is in space group Fd-3m (COD 1527465).", "No lower state came from starting with parallel or opposed spins."]}, "run_times": {"relaxation_and_ground_state": ["The learned potential PET-OMat, first guess at the structure, which DFT may not use (6 atoms): 11 s on 4 vCPUs (AMD EPYC).", "r²SCAN single point, 11 runs: from 5 s (6 atoms, 7×7×7 k-mesh, light settings) to 19 s (6 atoms, 7×7×7 k-mesh, spin-polarised, light settings) on 4 vCPUs (AMD EPYC), summing to 1.8 min.", "r²SCAN single point, 3 runs (12 atoms, spin-polarised, light settings): from 14 s (196 k-points) to 24 s (256 k-points) on 16 vCPUs (AMD EPYC), summing to 59 s.", "r²SCAN relaxation (6 atoms, 432 k-points, 5 steps): 15 s on 4 vCPUs (AMD EPYC).", "r²SCAN single point with band energies (6 atoms, 8×8×8 k-mesh, bands at 278 k-points): 14 s on 4 vCPUs (AMD EPYC).", "r²SCAN single point with density of states (6 atoms, 6×6×6 k-mesh, 12×12×12 k-mesh for the density of states): 14 s on 4 vCPUs (AMD EPYC).", "r²SCAN+SOC single point with density of states (6 atoms, 6×6×6 k-mesh, 12×12×12 k-mesh for the density of states): 13 s on 16 vCPUs (AMD EPYC).", "Together these used 30 vCPU-minutes."]}}